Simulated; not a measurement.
{"property": "capture of carriers at a defect's level", "host": "zinc-blende GaAs", "formula": "GaAs", "space_group": "F-43m", "defect": "Si on a site of As next to Si on a site of As", "symbol": "Si_As–Si_As", "level": "(-1/-2)", "series": ["Capture at the levels of Si_As–Si_As in zinc-blende GaAs", "Capture at the (-1/-2) level of Si_As in zinc-blende GaAs, alone and with a neighbouring defect"], "method": "Every value is calculated by DFT, and not measured, in our plane-wave PAW DFT code. Each is under its method's name: the screened hybrid HSE06; DD-r²SCAN, which is r²SCAN with a share of 1/ε∞ = 0.086 of unscreened exact exchange; the middle-range hybrid HISS; or plain r²SCAN, whose gap is too narrow. The cell has 216 sites, on r²SCAN's lattice, with one mean-value k-point and smooth cutoffs centred on 300 eV (HSE06 and HISS) and 360 eV (DD-r²SCAN and r²SCAN). The defect's runs and the band edges take large frozen cores for As. Each charge's start came from a search of many sites, shapes and spins in r²SCAN and HSE06, on an earlier build. HSE06 relaxed those starts. To find two states that a downhill path joins, one charge's structure is then given the other charge and relaxed. Each method relaxed both states at those spins, and followed each along the line through the minima, with closed shells kept unpolarised. Lower electronic states were searched for at both minima's structures, and not at the other points. The points take a looser SCF tolerance than the default, which moved a test's energy by under 0.2 meV. Where the carrier leaves its orbital on the defect, the difference of the two curves is extended as a straight line. Levels have Kumagai and Oba's correction (Phys. Rev. B 89, 195205), and count from that method's own band edges. The ions beyond the cell are added, as a second vibration that a point charge displaces, to the relaxation energies, Huang–Rhys factors, light, barriers and cross-sections. Cross-sections follow Alkauskas, Yan and Van de Walle (Phys. Rev. B 90, 075202), on each method's anharmonic curves. All take HSE06's electron–phonon coupling with the bands within 26 meV of the edge, uncorrected for the cell's charge, and a point charge's Sommerfeld factor at HSE06's harmonic mean mass. That analysis is by our own code. There is no spin–orbit coupling, dispersion term, vibrational entropy or narrowing of the gap by vibrations.", "lab_check": {"result": "This kind missed most of the marks that were set before it was compared with measurements. Only its levels passed. The figures are HSE06's, mostly for Si, Ge and GaN, and no gate oxide or silicon nitride was checked.", "levels": "Passed in HSE06 and DD-r²SCAN, and missed in the other two. 55 of 57 were found, and missed by 0.13 eV on average (10% of the gap), and by up to 0.67. DD-r²SCAN's missed by 0.13, HISS's by 0.18 and r²SCAN's by 0.28. Differences within a host missed by 0.14 eV, which is 90% of their mean size, though those over 0.2 eV had the right sign in 93% of pairs. The only three in oxides (Ga₂O₃ and ZnO) were all about 0.4 eV too shallow (34 to 71% of their depth). HSE06's gaps of GaN and AlN are 8% too narrow, and the other hybrids' 5 to 16% too wide. Oxides' gaps may be further off.", "relaxation_energies": "Missed. 20 were too large by 0.17 eV on average (53% of the measured mean), as an offset and not a factor, and the other hybrids' were larger still. In GaN about 0.07 eV of that comes from how the measured ones are defined. Changes within a host were good to 28%, and those over 0.1 eV had the right sign in 96% of pairs. Ten phonon energies were 37% too low, largely as they leave out the ions beyond the cell.", "light": "Missed. All 16 energies were too low, by 0.45 eV on average (17%; DD-r²SCAN's missed by 12% and HISS's by 11%) and by up to 1.3 in ZnO, though changes over 0.2 eV within a host all had the right sign. Ten widths in GaN were within 11% on average, but their order was unreliable.", "cross_sections": "Missed badly. 30 of 44 got a value. The 16 that release under three times their relaxation energy were off by a median factor of 10, and by up to 10⁵. The other 14 were off by a median factor of about 6,000, and by up to 10¹⁰ or more, nearly all too low, as were all 7 at attractive centres.", "barriers": "Missed. The cross-sections' own had a value for only 11, which missed by 0.02 eV on average, or as much as their size. Of the 16 classical barriers on the curves, 8 were under 0.1 eV, and the rest were 0.12 to 2.3 eV. So a high barrier or a small cross-section here doesn't show that the real capture is slow."}, "known_error": "A random sample, of 69 levels of 25 defects, was repeated in HSE06 in a cell about twice as large, at one k-point. In gaps over 2 eV the levels moved by 0.3% of the gap on average, the relaxation energies by 1.5% of their mean and the barriers by 5% of theirs. In narrower gaps those were 1.3%, 7% and 27%, the last mostly in a few cases. Cross-sections typically moved under twofold, but at worst by over 10⁵ (in Ge). By the later, fuller set of those repeats, about one in nine distances between the minima, and one in seven Huang–Rhys factors, moved by 10% or more. Searching 26 crossings in all coordinates changed their barriers by about 20% of their mean, and lowered 5 by over 0.1 eV. In a small cell, VASP's HSE06 repeated 172 sums of the two relaxation energies to 0.3% of their mean in the wider gaps, and to 0.5% in the narrower. In one more it ended in another electronic state, and was 55% higher. A barrier that rests on an extended curve is rough. Searching 61 defects again, with three times the random moves, found a lower state at 7 of their 183 stable charges (4%).", "definitions": "Q is the mass-weighted distance along the straight line from the higher charge's minimum (x = 0) to the lower's (x = 1). A charge's relaxation energy is its energy at the other's structure above its own minimum. Its phonon energy is from the cell's curvature along Q about that minimum, and its Huang–Rhys factor counts the phonons in its relaxation. A barrier on the curves is the least classical energy at which the two states meet, with the carrier at its band's edge. Tunnelling or a crossing off the line can make a real activation energy far lower, and a repulsive centre's field adds to it. Marcus's is (released − λ)²/4λ, for the mean relaxation energy λ, where the two are within twofold. A capture is inverted if it releases more than the final charge's relaxation energy. Light's energies are vertical ones, between the level and that band's edge. They're given where they lie in the gap and both charges keep the carrier on the defect, and don't show that it glows. A width is at half height, for a Gaussian. It takes one vibration along the line for all those in the cell, and so is narrower than they would give wherever soft and stiff ones both take part. A cross-section is for direct capture by many phonons alone, into one final structure, and is the coefficient over √(3kT/m), with the density-of-states mass. It leaves out capture through excited or hydrogen-like states, other vibrations, Auger capture and light, so a real one can be far larger. The carrier is taken to be in its band, though many oxides trap holes by themselves. A host's atom between the sites, with an empty site beside it, has sometimes just swung aside by about 1 Å, with its bonds whole. A small v is a vacancy.", "notes_with_values_in_HSE06_unless_they_name_another_method": ["Some of these results are doubtful; see the notes after them."], "band_gap_eV": {"HSE06": 1.35, "DD-r²SCAN": 1.35, "HISS": 1.72, "r²SCAN": 0.96}, "level_above_valence_band_eV": {"HSE06": 0.37, "DD-r²SCAN": 0.4, "HISS": 0.44, "r²SCAN": 0.29}, "distance_between_the_minima_u½Å": {"HSE06": 1.64, "DD-r²SCAN": 1.39, "HISS": 1.89, "r²SCAN": 1.09}, "longest_move_of_an_atom_Å": {"HSE06": 0.08, "DD-r²SCAN": 0.07, "HISS": 0.1, "r²SCAN": 0.05}, "part_of_each_relaxation_energy_from_ions_beyond_the_cell_eV": 0.01, "states": [{"charge": -1, "net_spin_μB": 1, "structure_in_HSE06": "One Si lies on a 4-fold site of As, with 4 Ga at 2.38 to 2.44 Å. One Si lies on a 4-fold site of As, with 4 Ga at 2.38 to 2.43 Å. Those two atoms are 3.93 Å apart.", "relaxation_is_a_rough_one_from_an_extended_curve_in": "HISS", "relaxation_energy_eV": {"HSE06": 0.08, "DD-r²SCAN": 0.07, "HISS": 0.13, "r²SCAN": 0.05}, "phonon_energy_meV": {"HSE06": 15, "DD-r²SCAN": 15, "HISS": 17, "r²SCAN": 16}, "Huang_Rhys_factor": {"HSE06": 4.9, "DD-r²SCAN": 3.9, "HISS": 7.1, "r²SCAN": 2.6}}, {"charge": -2, "net_spin_μB": 0, "structure_in_HSE06": "One Si lies on a 4-fold site of As, with 4 Ga at 2.37 to 2.38 Å. One Si lies on a 4-fold site of As, with 4 Ga at 2.37 to 2.38 Å. Those two atoms are 3.99 Å apart.", "relaxation_energy_eV": {"HSE06": 0.12, "DD-r²SCAN": 0.09, "HISS": 0.17, "r²SCAN": 0.06}, "phonon_energy_meV": {"HSE06": 18, "DD-r²SCAN": 19, "HISS": 19, "r²SCAN": 18}, "Huang_Rhys_factor": {"HSE06": 6.2, "DD-r²SCAN": 4.7, "HISS": 8.6, "r²SCAN": 3.1}}], "electron_capture": {"reaction": "Si_As–Si_As(-1) + e⁻ → Si_As–Si_As(-2)", "centre": "repulsive", "energy_released_eV": {"HSE06": 0.98, "DD-r²SCAN": 0.94, "HISS": 1.27, "r²SCAN": 0.67}, "barrier_on_the_curves_eV": {"HSE06": 0.87, "DD-r²SCAN": 0.93, "HISS": 1.22, "r²SCAN": 0.64}, "Marcus's_barrier_eV": {"HSE06": 1.93, "DD-r²SCAN": 2.3, "HISS": 2.13, "r²SCAN": 1.67}, "emitted_light_eV": {"HSE06": 0.86, "DD-r²SCAN": 0.85, "HISS": 1.1, "r²SCAN": 0.61}, "its_width_at_0_K_eV": {"HSE06": 0.12, "DD-r²SCAN": 0.11, "HISS": 0.15, "r²SCAN": 0.09}, "absorbed_light_that_frees_the_carrier_eV": {"HSE06": 1.06, "DD-r²SCAN": 1.01, "r²SCAN": 0.72}, "doubts_on_the_cross_section": "In HSE06 the capture releases over three times its relaxation energy, where one vibration gives far too little, and other routes usually take over. The coupling along the line is very weak, as it is where symmetry forbids it, so other vibrations, or a band just past the edge, may carry the capture. The coupling is that of one of several orbitals of nearly the same energy, so the carrier's own may differ.", "direct_multiphonon_cross_section_at_300_K_cm²": {"HSE06": "under 1e-24", "DD-r²SCAN": "under 1e-24", "HISS": "under 1e-24", "r²SCAN": "under 1e-24"}, "in_HSE06": {"coupling_eV_per_u½Å": 0.0, "coupling_taken_at": "Si_As–Si_As(-2)", "Sommerfeld_factor_at_300_K": 0.24}}, "hole_capture": {"reaction": "Si_As–Si_As(-2) + h⁺ → Si_As–Si_As(-1)", "centre": "attractive", "energy_released_eV": {"HSE06": 0.37, "DD-r²SCAN": 0.4, "HISS": 0.44, "r²SCAN": 0.29}, "barrier_rests_on_an_extended_curve_in": "HSE06, DD-r²SCAN, HISS and r²SCAN", "barrier_on_the_curves_eV": {"HSE06": 0.38, "DD-r²SCAN": 0.58, "HISS": 0.24, "r²SCAN": 0.35}, "Marcus's_barrier_eV": {"HSE06": 0.19, "DD-r²SCAN": 0.32, "HISS": 0.14, "r²SCAN": 0.23}, "emitted_light_eV": {"HSE06": 0.29, "DD-r²SCAN": 0.34, "r²SCAN": 0.24}, "its_width_at_0_K_eV": {"HSE06": 0.08, "DD-r²SCAN": 0.08, "r²SCAN": 0.07}, "absorbed_light_that_frees_the_carrier_eV": {"HSE06": 0.49, "DD-r²SCAN": 0.5, "HISS": 0.61, "r²SCAN": 0.35}, "no_cross_section": "No usable electron–phonon coupling was obtained."}, "agreement_between_methods": {"the_level_lies": {"in the gap's lower half": "HSE06, DD-r²SCAN, HISS and r²SCAN"}, "the_lower_barrier_on_the_curves_is": {"the hole's": "HSE06, DD-r²SCAN, HISS and r²SCAN"}, "the_electron's_capture_is": {"inverted": "HSE06, DD-r²SCAN, HISS and r²SCAN"}, "the_hole's_capture_is": {"inverted": "HSE06, DD-r²SCAN, HISS and r²SCAN"}, "range_of_λ_among_the_hybrids_as_percent_of_its_mean": 62}, "atoms_in_HSE06": {"orbital_that_takes_the_carrier": "By Löwdin's projections at x = 0.5 and one k-point, which can make like atoms differ, it has 11% on Si1 (mostly p), 10% on Si2 (mostly p) and 7% on Ga7 (mostly p), and 21% on the half of the atoms that is furthest from the defect.", "bonds_and_near_distances_that_change_most_Å_from_-1_to_-2": ["Ga7–Si1 2.435 → 2.382", "Ga7–Si2 2.431 → 2.382", "Ga6–Si2 2.413 → 2.366", "Ga5–Si1 2.411 → 2.366", "Ga7–As1 2.460 → 2.487", "Ga7–As2 2.458 → 2.486"], "columns": "atom | place at x = 0, in Å from the defect's middle | move to x = 1, in Å | moments at x = 0 and 1, in μB | Bader charges likewise", "nearest_atoms": ["Si1 | 0.00 1.39 1.39 | -0.05 0.02 0.02 | 0.13 0.00 | -0.28 -0.27", "Si2 | 0.00 -1.39 -1.39 | -0.05 -0.02 -0.02 | 0.12 0.00 | -0.28 -0.27", "Ga1 | 1.36 2.78 0.02 | -0.01 -0.01 0.03 | 0.01 0.00 | 0.64 0.62", "Ga2 | 1.36 -0.02 -2.78 | -0.01 -0.03 0.01 | 0.01 0.00 | 0.64 0.62", "Ga3 | 1.36 -2.78 -0.02 | -0.02 0.01 -0.03 | 0.00 0.00 | 0.64 0.62", "Ga4 | 1.36 0.02 2.78 | -0.02 0.03 -0.01 | 0.01 0.00 | 0.64 0.62", "Ga5 | -1.43 2.76 2.77 | 0.04 0.03 0.03 | 0.04 0.00 | 0.64 0.62", "Ga6 | -1.43 -2.77 -2.76 | 0.04 -0.03 -0.03 | 0.04 0.00 | 0.64 0.62", "Ga7 | -1.43 -0.01 0.00 | 0.08 0.00 0.00 | 0.09 0.00 | 0.50 0.49", "As1 | -2.86 1.41 -1.41 | 0.01 -0.01 0.01 | 0.01 0.00 | -0.81 -0.81", "As2 | -2.87 -1.42 1.42 | 0.01 0.01 -0.01 | 0.01 0.00 | -0.81 -0.81"]}, "curves_in_HSE06": {"columns": "x | Q in u½Å | the cell's energy in eV above its own minimum, of Si_As–Si_As(-1) | of Si_As–Si_As(-2). Brackets mark a point that the curve leaves out, as one charge's electrons are changing their state there or before it, and a dash one that wasn't obtained.", "points": ["-5.66 | -9.26 | 2.575 | (4.104)", "-4.13 | -6.76 | 1.391 | 2.550", "-2.75 | -4.50 | 0.610 | 1.403", "-1.41 | -2.31 | 0.155 | 0.593", "0.00 | 0.00 | 0.000 | 0.103", "0.25 | 0.41 | 0.004 | 0.058", "0.50 | 0.82 | 0.017 | 0.026", "0.75 | 1.23 | 0.038 | 0.006", "1.00 | 1.64 | 0.067 | 0.000", "2.17 | 3.55 | (0.273) | 0.139", "3.43 | 5.61 | – | 0.593", "4.77 | 7.80 | – | 1.385", "6.24 | 10.20 | – | 2.575"]}, "host_crystal": {"primitive_cell_Å": ["2.8340 -2.8341 0.0000", "-2.8340 0.0000 -2.8340", "2.8340 2.8341 0.0000"], "supercell_matrix": [[3, 6, 3], [3, 0, 3], [3, 0, -3]], "nearest_image_Å": 17, "means_over_directions_in_r²SCAN": {"optical_permittivity": 11.67, "static_permittivity": 13.6, "mean_longitudinal_optical_phonon_meV": 36}, "masses_of_one_band_and_valley_in_HSE06": {"electron": {"density_of_states": 0.061, "harmonic_mean": 0.061}, "hole": {"density_of_states": 0.58, "harmonic_mean": 0.13}}}, "notes_on_the_results": {"notes_with_values_in_HSE06_unless_they_name_another_method": ["In the search for starts this pair at -2 lay above its separated parts at every Fermi level, so there it isn't bound, and would last only while they can't move.", "In r²SCAN the carrier's orbital reaches across much of the cell, so its values may depend on the cell's size.", "In this host bonds that should be equal can come out slightly unequal. "]}, "run_times": ["HSE06 relaxation and search for lower electronic states in our DFT code, 3 runs (216 atoms): 24 to 33 s each on one H100.", "HSE06 in our DFT code: both charges' relaxations, the points of both curves, and the searches for lower electronic states (216 atoms): 241 s on one H100.", "HSE06 relaxation of the perfect supercell, and band edges in the primitive cell, in our DFT code (216 atoms): 13 s on one H200.", "HSE06 electron–phonon couplings with the band edges in our DFT code (216 atoms): 189 s on one H100.", "DD-r²SCAN in our DFT code: both charges' relaxations, the points of both curves, and the searches for lower electronic states (216 atoms): 300 s on one H100.", "DD-r²SCAN relaxation of the perfect supercell, and band edges in the primitive cell, in our DFT code (216 atoms): 17 s on one H100.", "HISS in our DFT code: both charges' relaxations, the points of both curves, and the searches for lower electronic states (216 atoms): 287 s on one H100.", "HISS relaxation of the perfect supercell, and band edges in the primitive cell, in our DFT code (216 atoms): 24 s on one H100.", "r²SCAN in our DFT code: both charges' relaxations, the points of both curves, and the searches for lower electronic states (216 atoms): 1,453 s on 32 vCPUs (Intel Xeon 6975P-C).", "r²SCAN relaxation of the perfect supercell, and band edges in the primitive cell, in our DFT code (216 atoms): 34 s on 32 vCPUs (AMD EPYC)."]}